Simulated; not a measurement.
{"formula": "RbNa3Ag2Sb2", "space_group": "Pm", "property": "band gap", "method": {"name": "HSE06, without phonons or spin–orbit coupling, but for the values that name the coupling", "program": "dft", "known_error": "In our tests on 80 compounds of Cu or Ag, HSE06 missed the measured gap by 0.35 eV on average, and was usually too narrow."}, "notes": ["The change that spin–orbit coupling makes to the gap is from HSE06 made self-consistent with it.", "Coordinates of k are in the reciprocal axes of the conventional cell."], "structure": {"cell": {"a": 5.911, "b": 5.776, "c": 6.896, "beta": 101.52}, "sites": [["Rb", "1a", 0, 0, 0], ["Na", "1a", 0.3812, 0, 0.6644], ["Na", "1b", 0.1094, 0.5, 0.3595], ["Na", "1b", 0.7534, 0.5, 0.676], ["Ag", "2c", 0.5636, 0.2531, 0.19], ["Sb", "1a", 0.8316, 0, 0.4757], ["Sb", "1b", 0.3186, 0.5, 0.8865]], "relaxed_in": "r²SCAN+rVV10", "starting_structure": "a calculated one from the Open Quantum Materials Database"}, "values": {"band_gap_eV": 0.99, "gap_type": "indirect", "valence_top_at": "zone-boundary point k = (0, 0, 0.5)", "conduction_bottom_at": "Γ", "least_direct_gap_eV": 1.32, "least_direct_gap_at": "Γ", "band_gap_with_spin_orbit_eV": 0.93, "least_direct_gap_with_spin_orbit_eV": 1.17}, "ground_state": {"method": "r²SCAN+rVV10", "program": "dft", "energy_above_hull_meV_per_atom": 40, "band_gap_eV": 0.8, "band_gap_with_spin_orbit_eV": 0.75, "magnetic_order": "none"}, "run_times": {"this_property": ["HSE06 single point with band energies (8 atoms, 80 k-points, bands at 5 k-points): 49 s on 16 vCPUs (Intel Xeon).", "HSE06 single point (8 atoms, 18 k-points): 10 s on 16 vCPUs (Intel Xeon).", "HSE06+SOC single point (8 atoms, 18 k-points): 63 s on 16 vCPUs (Intel Xeon).", "Together these used 33 vCPU-minutes."]}}